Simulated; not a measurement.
{"formula": "MnGa2Br4Cl4", "space_group": "C2/m", "property": "effective masses", "method": {"name": "r²SCAN+U+rVV10 without spin–orbit coupling or phonons, as the bare bands' conductivity masses, averaged over each edge's carriers at 300 K", "program": "The DFT code and BoltzTraP2 26.3.1"}, "notes": ["A carrier's mass is the harmonic mean over directions.", "The distance to the next band is the least at one k-point, among the states within 0.1 eV of the edge.", "The moments are held in their order, which a real crystal may have lost at 300 K. Another order, even of nearly the same energy, can halve or double a heavy mass.", "These masses can depend strongly on the U, and with the same U two codes differed by a quarter in one of our tests. Real carriers in such a crystal may hop as small polarons, which are left out.", "The remaining notes are on the crystal's structure and ground state.", "In our tests on five chlorides and bromides, the gap in r²SCAN with a U was up to 1.5 eV too narrow.", "r²SCAN+U+rVV10 can choose the wrong magnetic order, or give one to a crystal that really has none."], "caution": "Some of these results are doubtful; see the notes after them.", "values": {"electron_mass_mₑ": 0.6, "electron_masses_by_direction_mₑ": {"at 10° from the normal to the bc plane": 0.43, "at 10° from c": 0.71, "along b": 0.8}, "electron_density_of_states_mass_mₑ": 0.59, "effective_density_of_conduction_states_at_300_K_per_cm3": 1.1e+19, "distance_to_the_next_conduction_band_of_its_spin_eV": 0.44, "hole_mass_mₑ": 16, "hole_masses_by_direction_mₑ": {"at 27° from the normal to the ab plane": 8.7, "along [10−1]": 21, "along b": 41}, "hole_density_of_states_mass_mₑ": 12, "effective_density_of_valence_states_at_300_K_per_cm3": 1.1e+21, "distance_to_the_next_valence_band_of_its_spin_eV": 0.06}, "structure": {"cell": {"a": 12.551, "b": 8.176, "c": 6.169, "beta": 92.69}, "sites": [["Mn", "2a", 0, 0, 0], ["Ga", "4i", 0.1858, 0, 0.6313], ["Br", "4i", 0.1841, 0, 0.2517], ["Br", "4i", 0.3595, 0, 0.755], ["Cl", "8j", 0.0889, 0.205, 0.7566]], "relaxed_in": "r²SCAN+U+rVV10 (U = 1.7 eV on Mn)", "starting_structure": "a calculated one from the Open Quantum Materials Database"}, "ground_state": {"method": "r²SCAN+U+rVV10", "program": "dft", "energy_above_hull_meV_per_atom": 7, "magnetic_order": "antiferromagnetic"}, "notes_on_the_results": {"notes": ["The magnetic cell is twice as large as the crystal's primitive cell. That folds the bands, so the next band can be the same one, brought from another wavevector.", "The remaining notes are on the crystal's structure and ground state.", "The crystal's relaxation moved far from the starting structure."], "on_the_method": {"known_error": "We have no test on magnets or on bands as narrow as its holes', whose masses depend strongly on the functional and the U, and whose real carriers often hop as small polarons."}}, "run_times": {"this_property": ["r²SCAN+U+rVV10 single point with band energies, 6 runs (22 atoms, 72 k-points, spin-polarised): from 14 s (bands at 26 k-points) to 3.1 min (bands at 320 k-points) on 16 vCPUs, summing to 9.5 min.", "BoltzTraP2, band interpolation and Boltzmann transport (22 atoms, 22 bands, 404 irreducible k-points): 14 s on 4 vCPUs (Intel Xeon).", "Together these used 2.6 vCPU-hours."]}}